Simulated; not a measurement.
{"material": "amorphous SiO₂/largely crystalline HfO₂ with an oxide layer of 75% Ga and 25% Y", "family": "dipole layers between amorphous silica and largely crystalline hafnia", "design": {"dopant": "Ga", "codopant": "Y", "share": 25}, "added_cations_1e14_per_cm2": {"Ga": 5.44, "Y": 1.81}, "method": "Learned potentials made this structure. NEP89 quenched the two films, and PET-MAD relaxed them, and then, with every mass set to 25 u, melted the middle of the stack at 5000 K, held it at 3200 K for 4.5 ps, cooled it to 1400 K in 9 ps and then to 100 K, and relaxed it. r²SCAN at 500 eV (PAW, Γ point, dipole correction) then relaxed it for up to 12 steps, towards 0.12 eV/Å. Atoms tagged 0 stayed where the potentials put them, and those tagged 2 moved as one body. The undoped stacks' and crystalline oxides' values were calculated beforehand in the DFT code, with the same PAW files. A threshold shift is the vacuum step of a blank, which is the same stack with a layer of HfO₂, less this stack's.", "check_against_measurements": "This method missed its check: for six elements, differences between mean shifts were 0.32 V off, where 0.25 was allowed and predicting no change gives 0.44. That supports a large change's direction, and not its size. The other quantities are unchecked. No measured shift was compared for Ga. Measured with Y alone, in other stacks: −0.14 V for 0.1 nm of its oxide, and −0.22 V for 0.7 nm (Zheng et al., IEEE Transactions on Electron Devices, 2022).", "limits": "There is no silicon channel, gate metal or fixed charge, and the layer was put at the interface by hand. The potentials have no explicit long-range electrostatics. PET-MAD's energies favour large dipoles more than r²SCAN's do, so it probably exaggerates differences between layers. The slab's free faces can set its gap. The melt's height is fixed by an assumed volume for each oxide, which the added thickness mostly repeats.", "note": "This is one small glass. Its step scatters from glass to glass by 0.6 to 1.2 V, depending on the layer, so only the mean of many is a prediction. A state's shares are as the DFT code divides it among the atoms, and another division would give other shares.", "zero_of_the_shifts": "The blank only adds HfO₂ to HfO₂, which should shift nothing, yet its vacuum step lies 0.26 ± 0.05 V from that of the stack with no layer, for an unknown cause. So the zero of these shifts is unsure by about that much, and those from the blank were mostly more negative than the measured ones. This layer's mean shift is negative from the blank and positive from the stack with no layer, so the calculation doesn't show which way it moves a threshold.", "threshold_shift_of_all_cells_V": {"mean": -0.03, "standard_error": 0.063, "cells": 128, "mean_from_the_stack_with_no_layer": 0.234}, "r2SCAN": {"vacuum_step_hafnia_less_silica_eV": -0.753, "slab_gap_eV": 3.953, "highest_filled_state_shares": {"O": 0.95, "Si": 0.0, "Hf": 0.05, "Ga": 0.0, "Y": 0.0}, "lowest_empty_state_shares": {"O": 0.62, "Si": 0.12, "Hf": 0.04, "Ga": 0.19, "Y": 0.03}, "threshold_shift_V": -0.818, "largest_force_left_eV_per_angstrom": 0.51, "dopants": {"Ga": {"effective_coordination_number": 3.88, "oxygen_bond_angstrom": 1.846, "share_of_its_oxygens_on_Si": 0.47, "share_of_its_oxygens_on_Hf": 0.37}, "Y": {"effective_coordination_number": 4.98, "oxygen_bond_angstrom": 2.225, "share_of_its_oxygens_on_Si": 0.55, "share_of_its_oxygens_on_Hf": 0.27}}, "Si_O_Si_bridges": 40, "oxygens_on_one_Si": 16, "O_O_bonds": 0}, "structure_from_the_learned_potentials": {"cell_angstrom": [10.5, 10.5, 29.0], "elements": "O Si Si O O Si Si O O Si O O O O O O Si Si O O O O O Si O O O O O Si O O Si Si Si O O O O O Si O Si O O Si O Si O O O O O O Si Si Si O Si O Si O O O O O Si Si Si O O O O O O O Hf O O Hf Hf O Hf O Hf O O Hf O O O Hf O O Hf O Hf O O Hf O O O O Hf O O O Hf Hf O O O Hf O Hf O Hf O O O Hf O Hf O Hf O O O Hf O O Hf O O Hf O Hf O O O Hf O O Ga O O Ga Ga O O Ga O O O Ga O Y O O O Y Ga O", "tags": "01110110100100100000110011110000010110001101001101000110001101001101100012212112121121211212222111121122221221122221211121122112121112212211212211111111111111111111", "positions_angstrom": [[3.617, 1.126, 7.513], [7.636, 7.672, 11.627], [7.776, 0.25, 11.736], [7.599, 7.367, 13.199], [2.63, 7.328, 5.687], [8.465, 3.97, 13.695], [1.623, 1.407, 11.014], [6.095, 4.151, 5.924], [7.377, 4.669, 14.673], [1.507, 3.139, 6.309], [9.418, 0.23, 6.14], [0.498, 5.439, 10.675], [2.141, 4.634, 6.07], [0.182, 6.115, 6.132], [6.154, 2.871, 10.264], [10.441, 2.784, 5.977], [6.279, 2.517, 6.114], [1.749, 6.162, 6.463], [7.219, 9.412, 6.992], [8.988, 1.961, 8.063], [6.278, 6.941, 10.972], [10.089, 5.778, 16.086], [2.459, 2.173, 5.413], [8.832, 9.543, 7.093], [2.059, 10.474, 11.817], [1.25, 7.872, 9.898], [4.042, 8.677, 10.881], [4.259, 9.81, 13.304], [9.32, 8.074, 6.697], [2.61, 7.685, 8.782], [4.846, 8.746, 6.454], [6.202, 2.205, 7.713], [6.778, 5.261, 6.914], [10.052, 7.389, 16.142], [9.443, 6.507, 7.068], [0.304, 1.127, 10.096], [6.587, 1.175, 12.299], [1.699, 2.822, 7.904], [9.465, 6.393, 8.7], [7.808, 2.2, 5.662], [2.506, 7.713, 16.868], [4.591, 6.904, 13.376], [3.26, 8.761, 6.23], [9.218, 7.464, 11.062], [5.09, 1.649, 5.397], [9.194, 1.832, 6.439], [2.864, 1.653, 10.013], [3.265, 9.286, 12.194], [9.324, 9.931, 8.592], [7.707, 3.53, 12.311], [3.969, 6.852, 9.096], [2.619, 8.9, 7.708], [6.53, 4.688, 8.414], [8.271, 1.001, 10.4], [6.352, 2.758, 11.866], [3.077, 2.262, 8.54], [6.088, 8.315, 7.36], [6.265, 6.781, 6.869], [10.41, 6.789, 10.031], [1.478, 2.679, 12.05], [3.602, 1.123, 5.882], [7.315, 9.256, 11.381], [8.343, 5.433, 6.57], [1.749, 6.509, 8.07], [9.765, 4.814, 13.257], [6.147, 9.153, 15.123], [5.746, 3.326, 8.791], [9.396, 0.918, 9.268], [5.083, 7.64, 10.104], [5.972, 8.356, 8.992], [3.092, 10.142, 5.38], [4.138, 3.494, 8.64], [5.8, 6.641, 15.838], [0.17, 7.86, 21.597], [0.218, 9.611, 23.552], [7.683, 0.545, 18.389], [1.584, 9.61, 22.077], [3.348, 7.625, 18.229], [4.46, 3.711, 15.717], [6.833, 2.603, 22.095], [6.121, 4.842, 16.153], [5.422, 0.858, 21.607], [5.725, 0.861, 19.151], [0.17, 0.59, 18.593], [9.425, 4.354, 23.187], [1.655, 4.45, 17.781], [8.277, 9.607, 23.617], [5.887, 4.272, 19.396], [0.838, 7.819, 17.296], [7.944, 4.353, 21.808], [4.594, 4.904, 18.038], [6.833, 6.104, 22.095], [3.02, 9.608, 23.611], [8.279, 6.107, 23.617], [1.584, 2.609, 22.074], [9.687, 5.932, 18.959], [4.878, 8.335, 19.484], [1.493, 9.428, 19.987], [0.548, 0.511, 14.606], [6.836, 9.605, 22.09], [7.2, 4.822, 17.892], [8.996, 8.374, 19.316], [5.463, 2.603, 23.567], [5.418, 4.352, 21.609], [1.583, 6.11, 22.076], [2.699, 7.86, 21.793], [8.588, 7.79, 16.747], [7.948, 7.855, 21.803], [9.423, 7.856, 23.187], [3.382, 3.412, 17.393], [6.561, 6.151, 19.993], [5.419, 7.849, 21.608], [8.278, 2.603, 23.62], [9.425, 0.856, 23.186], [5.464, 6.101, 23.568], [4.4, 10.17, 15.315], [0.168, 4.358, 21.595], [2.065, 0.758, 19.217], [8.496, 0.026, 15.759], [6.355, 9.634, 20.084], [0.22, 2.609, 23.552], [0.347, 7.787, 19.483], [3.976, 10.174, 19.306], [4.166, 4.357, 23.189], [5.462, 9.605, 23.558], [0.426, 4.379, 19.444], [1.444, 6.132, 20.035], [2.702, 0.857, 21.791], [6.808, 2.51, 19.975], [4.166, 7.856, 23.189], [2.432, 6.445, 15.748], [6.29, 8.089, 18.102], [7.915, 6.824, 18.557], [2.697, 4.362, 21.793], [0.219, 6.107, 23.553], [9.149, 1.189, 19.578], [0.172, 0.863, 21.595], [4.168, 0.856, 23.187], [1.756, 3.316, 15.465], [9.454, 3.047, 19.291], [7.95, 0.856, 21.8], [7.247, 9.608, 16.828], [3.021, 2.608, 23.604], [3.021, 6.11, 23.608], [9.236, 1.002, 14.502], [2.132, 5.117, 13.307], [2.972, 8.989, 15.984], [0.704, 4.545, 12.22], [1.686, 1.433, 15.649], [10.46, 8.079, 14.783], [3.332, 1.283, 14.794], [2.898, 6.7, 13.826], [1.657, 2.611, 19.952], [5.489, 0.262, 17.057], [9.0, 2.724, 14.57], [6.086, 7.467, 14.229], [4.492, 2.516, 18.859], [0.294, 9.28, 13.159], [2.206, 8.185, 12.856], [9.027, 0.141, 12.804], [5.045, 3.268, 12.595], [3.34, 3.232, 13.713], [1.143, 4.94, 16.01], [2.446, 1.445, 17.348]]}, "structure_after_r2SCAN": {"cell_angstrom": [10.5, 10.5, 29.0], "elements": "O Si Si O O Si Si O O Si O O O O O O Si Si O O O O O Si O O O O O Si O O Si Si Si O O O O O Si O Si O O Si O Si O O O O O O Si Si Si O Si O Si O O O O O Si Si Si O O O O O O O Hf O O Hf Hf O Hf O Hf O O Hf O O O Hf O O Hf O Hf O O Hf O O O O Hf O O O Hf Hf O O O Hf O Hf O Hf O O O Hf O Hf O Hf O O O Hf O O Hf O O Hf O Hf O O O Hf O O Ga O O Ga Ga O O Ga O O O Ga O Y O O O Y Ga O", "tags": "01110110100100100000110011110000010110001101001101000110001101001101100012212112121121211212222111121122221221122221211121122112121112212211212211111111111111111111", "positions_angstrom": [[3.617, 1.126, 7.513], [7.545, 7.646, 11.586], [7.632, 0.176, 11.638], [7.547, 7.308, 13.137], [2.63, 7.328, 5.687], [8.795, 3.674, 13.541], [1.584, 1.325, 10.935], [6.095, 4.151, 5.924], [7.646, 4.11, 14.569], [1.507, 3.139, 6.309], [9.418, 0.23, 6.14], [0.397, 5.424, 10.627], [2.141, 4.634, 6.07], [0.182, 6.115, 6.132], [6.107, 2.931, 10.3], [10.441, 2.784, 5.977], [6.279, 2.517, 6.114], [1.749, 6.162, 6.463], [7.219, 9.412, 6.992], [8.988, 1.961, 8.063], [6.232, 6.85, 10.918], [9.554, 5.737, 15.738], [2.459, 2.173, 5.413], [8.832, 9.543, 7.093], [1.975, 10.376, 11.65], [1.215, 7.872, 9.89], [3.98, 8.67, 10.749], [4.221, 9.819, 13.097], [9.32, 8.074, 6.697], [2.61, 7.685, 8.782], [4.846, 8.746, 6.454], [6.202, 2.205, 7.713], [6.778, 5.261, 6.914], [9.56, 7.343, 15.68], [9.443, 6.507, 7.068], [0.228, 1.12, 10.075], [6.551, 1.197, 12.261], [1.699, 2.822, 7.904], [9.465, 6.393, 8.7], [7.808, 2.2, 5.662], [1.939, 7.65, 16.484], [4.595, 6.866, 13.475], [3.26, 8.761, 6.23], [9.195, 7.539, 11.043], [5.09, 1.649, 5.397], [9.194, 1.832, 6.439], [2.856, 1.593, 9.976], [3.192, 9.246, 12.069], [9.324, 9.931, 8.592], [8.038, 3.379, 12.111], [3.969, 6.852, 9.096], [2.619, 8.9, 7.708], [6.53, 4.688, 8.414], [8.141, 0.938, 10.31], [6.512, 2.81, 11.868], [3.077, 2.262, 8.54], [6.088, 8.315, 7.36], [6.265, 6.781, 6.869], [10.383, 6.799, 10.01], [1.495, 2.605, 11.94], [3.602, 1.123, 5.882], [7.105, 9.196, 11.293], [8.343, 5.433, 6.57], [1.749, 6.509, 8.07], [10.063, 4.696, 13.33], [5.88, 9.09, 15.063], [5.746, 3.326, 8.791], [9.334, 0.91, 9.258], [5.07, 7.624, 10.076], [5.972, 8.356, 8.992], [3.092, 10.142, 5.38], [4.138, 3.494, 8.64], [6.16, 6.276, 15.738], [-0.623, 7.903, 21.129], [-0.575, 9.654, 23.084], [7.094, 0.676, 18.213], [0.791, 9.652, 21.609], [2.703, 7.564, 17.876], [4.198, 3.618, 15.497], [6.04, 2.646, 21.628], [6.063, 4.367, 15.635], [4.629, 0.9, 21.139], [5.039, 0.9, 18.808], [-0.47, 0.687, 18.093], [8.632, 4.397, 22.72], [0.875, 4.32, 17.258], [7.484, 9.65, 23.149], [5.03, 4.302, 19.034], [0.275, 7.816, 16.856], [7.151, 4.396, 21.341], [3.644, 4.99, 17.874], [6.04, 6.147, 21.627], [2.227, 9.65, 23.144], [7.486, 6.15, 23.149], [0.791, 2.652, 21.607], [8.882, 5.983, 18.504], [4.237, 8.294, 19.024], [0.673, 9.469, 19.516], [0.434, 0.117, 14.33], [6.043, 9.648, 21.623], [6.496, 4.495, 17.563], [8.136, 8.424, 18.546], [4.67, 2.646, 23.1], [4.624, 4.395, 21.141], [0.79, 6.152, 21.609], [1.906, 7.903, 21.325], [8.095, 7.803, 16.174], [7.155, 7.898, 21.336], [8.63, 7.899, 22.719], [2.755, 3.47, 16.994], [5.82, 6.204, 19.465], [4.626, 7.891, 21.141], [7.485, 2.646, 23.153], [8.632, 0.899, 22.718], [4.671, 6.144, 23.1], [4.102, 10.061, 15.132], [-0.625, 4.401, 21.128], [1.425, 0.784, 18.75], [8.099, 0.138, 15.661], [5.661, 9.628, 19.616], [-0.573, 2.652, 23.085], [-0.521, 7.831, 19.007], [3.274, 10.155, 18.865], [3.373, 4.4, 22.722], [4.67, 9.648, 23.09], [-0.3, 4.441, 18.934], [0.641, 6.201, 19.55], [1.908, 0.9, 21.323], [5.994, 2.585, 19.59], [3.373, 7.899, 22.722], [1.946, 6.352, 15.384], [5.602, 8.081, 17.6], [7.085, 6.628, 17.779], [1.904, 4.404, 21.325], [-0.574, 6.15, 23.086], [8.643, 1.296, 19.245], [-0.621, 0.906, 21.127], [3.375, 0.899, 22.72], [1.564, 3.345, 14.953], [8.708, 3.152, 18.898], [7.157, 0.898, 21.333], [6.962, 9.648, 16.827], [2.228, 2.651, 23.136], [2.228, 6.153, 23.141], [9.155, 0.648, 14.359], [2.405, 5.059, 12.833], [2.6, 8.86, 15.612], [0.858, 4.446, 12.056], [1.4, 1.434, 15.108], [10.097, 7.92, 14.31], [3.135, 1.222, 14.464], [2.861, 6.636, 13.682], [0.89, 2.633, 19.508], [5.058, 0.29, 16.789], [9.536, 2.406, 14.196], [6.1, 7.446, 14.282], [3.734, 2.493, 18.457], [0.159, 9.025, 12.71], [2.19, 8.091, 12.682], [8.891, -0.067, 12.634], [5.425, 3.476, 12.821], [3.422, 3.16, 13.461], [0.558, 4.826, 15.435], [1.852, 1.456, 16.9]]}, "run_times": ["melt and quench of 2 cells with the learned potential PET-MAD, 64 runs (164 atoms): 2,656 to 9,174 s each on 4 vCPUs (AMD EPYC, Intel Xeon).", "r²SCAN relaxation, 128 runs (164 atoms): 116 to 869 s each on 16 vCPUs (AMD EPYC, Intel Xeon).", "HSE06 single point, 4 runs (164 atoms): 796 to 1,583 s each on 16 vCPUs (Intel Xeon)."]}